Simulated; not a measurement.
{"formula": "PdIn8Sn2", "space_group": "C2/m", "property": "band gap", "method": {"name": "HSE06, without phonons or spin–orbit coupling", "program": "dft", "known_error": "In our tests HSE06 closed several narrow gaps, of up to 0.3 eV, and an optical one of 0.75 eV. A zero can also be false where the real crystal has a lower symmetry."}, "notes": ["The remaining notes are on the crystal's structure and ground state.", "r²SCAN puts grey tin, the reference for Sn, about 0.1 eV per atom too far below white tin, the metal (against the real difference in Mehl et al., arXiv:2010.07168). So a metal's formation energy can be about 0.1 eV too high for each Sn atom, as our fit to measured intermetallics also finds, with a wide scatter. That changes its energy above the hull only where elemental Sn is a competing phase."], "caution": "The crystal's structure or ground state is in some doubt; see the notes after the results.", "values": {"band_gap_eV": 0.0, "band_gap_with_spin_orbit_eV": null}, "structure": {"cell": {"a": 20.234, "b": 4.353, "c": 6.559, "beta": 98.79}, "sites": [["Pd", "2a", 0, 0, 0], ["In", "4i", 0.1361, 0, 0.9586], ["In", "4i", 0.0856, 0, 0.3808], ["In", "4i", 0.2795, 0, 0.7794], ["In", "4i", 0.5246, 0, 0.7534], ["Sn", "4i", 0.3322, 0, 0.3609]], "relaxed_in": "r²SCAN", "starting_structure": "a calculated one from the Alexandria database"}, "ground_state": {"method": "r²SCAN", "program": "dft", "energy_above_hull_meV_per_atom": 64, "band_gap_eV": 0.0, "band_gap_with_spin_orbit_eV": 0.0, "magnetic_order": "none"}, "notes_on_the_results": {"notes": ["HSE06 with spin–orbit coupling wasn't run, since so plain a metal would have no gap with it either.", "The remaining notes are on the crystal's structure and ground state.", "The crystal's relaxation moved far from the starting structure."]}, "run_times": {"this_property": ["HSE06 single point with band energies (11 atoms, 64 k-points, bands at 12 k-points): 40 s on 16 vCPUs (AMD EPYC)."]}}